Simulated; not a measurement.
{"material": "amorphous Si₈₆Ge₁₄ oxide", "family": "silicate glasses and oxynitrides", "design": {"base": "Si", "second": "Ge", "second_percent": 14, "third": null, "third_percent": 0, "fourth": null, "fourth_percent": 0, "nitrogen": 0}, "nominal_atomic_percent": {"Ge": 4.67, "O": 66.67, "Si": 28.67}, "method": "One cell of this glass, which learned potentials quenched from the melt and DFT then relaxed. One cell's values scatter about the glass's. Springs kept the hot anions from pairing. So fast a quench leaves more disorder than a real glass has, and the composition may really crystallise or unmix. VASP then calculated the cells in r²SCAN+rVV10 at one k-point, without spin. A cell counts as relaxed if no force is over 0.15 eV/Å. A learned potential proposes how the ions follow a strain or a field, and directions in which it slides are pinned. That can leave one cell's modulus a fifth too high. The moduli are Voigt's averages, an upper bound. Neighbours are counted within 1.32 times the cation's usual distance to its three nearest anions, and their means are over the cations. The mean bond length averages each kind of bond's median. The formation energy is from the elements' crystals and molecules, whose runs had their own cutoff and k-meshes, with no correction. The electrons' responses are plain r²SCAN's. The spectrum is of independent electrons on a finer mesh, with the empty bands raised by HSE06's shift. Tauc's line is fitted where α is 30,000 to 100,000 per cm, and no gap is given where it ends well below the cells' lowest transitions. The index is at 633 nm, from ε∞ in a finite field, with that spectrum's dispersion.", "check_against_measurements": {"summary": "Against measurements on dense films and bulk glasses of oxides and oxynitrides, this method's mean error, and its root-mean-square error in a change, were: density 1% low and 5% (45 cases); Young's modulus 18% low and 21% (29 cases); index 1% high and 3% (34 cases); dielectric constant κ 3% low and 37% (76 cases); Tauc gap 13% low and 23% (31 cases, and 1 with no value). Over amorphous materials of all sorts, they were 1% high and 2% for 50 bond lengths, and 1% high and 13% for 53 coordination numbers. No formation energy or thermal conductivity was compared.", "properties": {"density": {"bar": "met", "least_change_taken_as_resolved": "12%"}, "Young's modulus": {"bar": "missed, with an error in a change of 21% (23% among films), against a bar of 11% and 64% for predicting no change", "least_change_taken_as_resolved": "26%"}, "refractive index": {"bar": "missed, with an error in a change of 4.1% among films, against a bar of 3.5% and 19% for predicting no change", "least_change_taken_as_resolved": "7%"}, "dielectric constant κ": {"bar": "missed, with an error in a change of 37% (45% among films), against a bar of 15% and 90% for predicting no change", "least_change_taken_as_resolved": "45%"}, "Tauc gap": {"bar": "missed, with an error in a change of 23%, against a bar of 9% and 39% for predicting no change", "least_change_taken_as_resolved": "26%"}, "mean bond length": {"bar": "missed, with an error in a change of 2.7% among films, against a bar of 2% and 22% for predicting no change", "least_change_taken_as_resolved": "4%"}, "mean coordination number": {"bar": "missed, with an error in a change of 13% (15% among films), against a bar of 10% and 69% for predicting no change", "least_change_taken_as_resolved": "17%"}}}, "atoms_in_the_cell": {"Ge": 4, "O": 66, "Si": 29}, "density_g_per_cm3": 2.571, "youngs_modulus_gpa": 73.07, "mean_coordination": 4.0, "mean_bond_length_angstrom": 1.637, "formation_energy_ev_per_atom": -2.822, "bulk_modulus_gpa": 44.454, "shear_modulus_gpa": 29.799, "failures": [], "structure_from_the_learned_potential": {"cubic_cell_side_angstrom": 11.202, "positions_angstrom": {"Ge": [[1.546, 11.192, 4.08], [6.753, 3.299, 8.968], [6.572, 0.347, 4.647], [7.433, 0.727, 10.338]], "O": [[9.519, 4.692, 2.919], [5.568, 10.38, 5.568], [7.436, 8.827, 3.658], [5.52, 4.442, 9.438], [8.088, 10.678, 7.622], [6.235, 10.963, 3.005], [3.026, 2.031, 9.341], [4.544, 1.088, 7.398], [5.212, 4.627, 4.39], [8.775, 7.102, 2.223], [6.223, 1.759, 9.637], [6.462, 2.623, 2.886], [1.623, 5.397, 1.314], [5.613, 6.104, 0.385], [4.639, 9.004, 3.6], [5.361, 6.512, 7.546], [4.45, 1.492, 1.525], [4.154, 10.656, 9.402], [2.467, 9.077, 10.682], [9.898, 5.053, 5.596], [8.353, 0.464, 4.667], [9.932, 6.152, 9.592], [2.806, 10.41, 5.049], [1.189, 7.589, 2.667], [7.354, 6.413, 9.438], [7.135, 1.108, 0.82], [9.121, 8.631, 9.03], [2.609, 4.204, 5.121], [5.732, 1.806, 5.188], [10.011, 2.624, 4.404], [4.336, 3.597, 6.846], [2.379, 1.354, 3.374], [4.025, 8.22, 5.944], [8.9, 1.166, 9.412], [3.603, 4.527, 11.17], [1.215, 10.219, 2.683], [7.738, 3.933, 4.734], [1.825, 3.709, 7.628], [8.312, 3.979, 9.368], [8.545, 5.253, 0.425], [9.232, 7.441, 4.877], [11.188, 0.367, 4.87], [6.716, 2.837, 7.301], [0.426, 8.178, 9.371], [4.929, 8.348, 10.449], [6.726, 8.539, 8.041], [10.413, 7.131, 7.219], [7.917, 6.377, 6.889], [2.972, 5.981, 7.007], [2.099, 0.043, 7.976], [3.162, 6.057, 3.422], [3.401, 8.218, 8.392], [3.5, 7.373, 1.267], [0.626, 10.762, 10.189], [5.985, 8.517, 1.522], [10.131, 9.071, 3.085], [2.03, 2.668, 1.071], [6.994, 5.199, 2.588], [5.953, 3.479, 0.569], [9.487, 1.559, 6.7], [10.643, 10.884, 7.934], [7.287, 10.211, 10.094], [0.089, 8.879, 0.703], [0.458, 1.871, 8.916], [3.627, 3.565, 2.768], [1.305, 3.992, 10.196]], "Si": [[2.938, 4.394, 6.694], [0.338, 8.921, 2.3], [6.544, 4.062, 3.658], [3.103, 2.159, 2.185], [3.644, 4.627, 3.957], [10.282, 7.523, 8.79], [5.976, 2.105, 1.428], [4.22, 9.559, 5.071], [5.306, 2.321, 6.67], [8.877, 8.121, 3.47], [6.845, 6.923, 7.98], [2.364, 6.614, 2.135], [6.075, 9.321, 2.912], [9.269, 0.548, 7.932], [9.326, 4.081, 4.424], [0.688, 0.277, 8.749], [9.769, 1.198, 5.129], [3.738, 9.105, 9.692], [9.368, 6.486, 6.158], [3.506, 0.673, 8.548], [4.988, 7.571, 0.655], [5.174, 4.66, 11.01], [8.465, 5.543, 2.003], [1.671, 2.93, 9.034], [3.95, 7.25, 7.225], [8.541, 5.457, 10.027], [2.104, 4.153, 0.389], [7.804, 9.505, 8.714], [0.875, 9.205, 10.543]]}}, "structure_relaxed_by_dft": {"cubic_cell_side_angstrom": 11.175, "positions_angstrom": {"Ge": [[1.55, 11.172, 4.08], [6.739, 3.277, 8.939], [6.557, 0.354, 4.634], [7.417, 0.711, 10.315]], "O": [[9.499, 4.693, 2.911], [5.564, 10.355, 5.562], [7.416, 8.822, 3.663], [5.506, 4.424, 9.406], [8.049, 10.658, 7.59], [6.211, 10.952, 2.989], [3.004, 2.036, 9.331], [4.518, 1.088, 7.372], [5.206, 4.612, 4.402], [8.752, 7.103, 2.209], [6.198, 1.735, 9.606], [6.46, 2.617, 2.885], [1.621, 5.389, 1.326], [5.603, 6.081, 0.388], [4.619, 8.992, 3.591], [5.341, 6.475, 7.521], [4.444, 1.481, 1.516], [4.164, 10.641, 9.387], [2.464, 9.085, 10.661], [9.904, 5.029, 5.589], [8.337, 0.46, 4.651], [9.917, 6.134, 9.561], [2.8, 10.389, 5.055], [1.188, 7.579, 2.683], [7.334, 6.393, 9.419], [7.138, 1.107, 0.821], [9.099, 8.608, 8.99], [2.6, 4.182, 5.102], [5.697, 1.81, 5.16], [10.007, 2.613, 4.374], [4.32, 3.598, 6.844], [2.391, 1.357, 3.379], [4.02, 8.197, 5.931], [8.882, 1.158, 9.39], [3.591, 4.506, 11.138], [1.225, 10.207, 2.675], [7.736, 3.922, 4.735], [1.801, 3.698, 7.606], [8.299, 3.959, 9.34], [8.526, 5.236, 0.423], [9.198, 7.409, 4.861], [11.167, 0.358, 4.873], [6.705, 2.817, 7.27], [0.436, 8.162, 9.35], [4.928, 8.328, 10.422], [6.7, 8.506, 8.001], [10.409, 7.122, 7.189], [7.914, 6.337, 6.882], [2.946, 5.969, 6.989], [2.092, 0.033, 7.972], [3.172, 6.051, 3.422], [3.395, 8.201, 8.378], [3.488, 7.361, 1.257], [0.584, 10.742, 10.169], [5.975, 8.492, 1.524], [10.109, 9.066, 3.094], [2.017, 2.66, 1.072], [6.974, 5.198, 2.593], [5.952, 3.465, 0.562], [9.457, 1.575, 6.678], [10.608, 10.854, 7.889], [7.262, 10.169, 10.066], [0.09, 8.853, 0.711], [0.437, 1.866, 8.889], [3.636, 3.564, 2.749], [1.28, 3.997, 10.175]], "Si": [[2.918, 4.383, 6.677], [0.34, 8.909, 2.307], [6.538, 4.054, 3.663], [3.1, 2.154, 2.177], [3.645, 4.615, 3.948], [10.267, 7.507, 8.761], [5.972, 2.094, 1.428], [4.212, 9.54, 5.069], [5.284, 2.32, 6.648], [8.853, 8.114, 3.465], [6.825, 6.888, 7.955], [2.362, 6.608, 2.143], [6.057, 9.308, 2.906], [9.234, 0.552, 7.9], [9.323, 4.069, 4.411], [0.669, 0.272, 8.722], [9.751, 1.197, 5.111], [3.738, 9.092, 9.674], [9.36, 6.459, 6.141], [3.497, 0.679, 8.539], [4.982, 7.55, 0.654], [5.162, 4.64, 10.979], [8.443, 5.542, 1.996], [1.644, 2.93, 9.016], [3.935, 7.229, 7.21], [8.526, 5.438, 9.999], [2.09, 4.147, 0.392], [7.774, 9.475, 8.678], [0.87, 9.191, 10.524]]}}, "run_times": ["melt and quench on the learned potential PET-MAD-S 1.6 (with VASP's single points, to correct its pressure), 6 runs (99 to 102 atoms): 6,043 to 8,438 s each on 4 vCPUs (AMD EPYC).", "r²SCAN+rVV10 relaxation in VASP, 6 runs (99 to 102 atoms): 420 to 2,054 s each on 16 vCPUs (AMD EPYC, Intel Xeon).", "r²SCAN response to a field in VASP, 4 runs (99 to 102 atoms): 1,317 to 1,893 s each on 16 vCPUs (AMD EPYC).", "r²SCAN+rVV10 force constants in VASP, 4 runs (99 to 102 atoms): 794 to 1,789 s each on 16 vCPUs (AMD EPYC, Intel Xeon).", "r²SCAN+rVV10 elastic constants in VASP, 6 runs (99 to 102 atoms): 1,362 to 2,485 s each on 16 vCPUs (AMD EPYC).", "HSE06 levels in VASP, 4 runs (99 to 102 atoms): 157 to 307 s each on 16 vCPUs (AMD EPYC).", "r²SCAN optical spectrum in VASP, 4 runs (99 to 102 atoms): 490 to 1,256 s each on 16 vCPUs (AMD EPYC).", "r²SCAN response to a field in VASP (again, by damped steps, as the Born charges had missed their sum rule) (99 atoms): 1,747 s on 16 vCPUs (AMD EPYC)."]}